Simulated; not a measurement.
{"formula": "Pb2NbO2(SeO3)2Cl", "space_group": "P2_1", "property": "large polarons", "method": {"name": "r²SCAN, by Fröhlich's model and Feynman's solution of it, from the band masses, the Born charges and the vibrations at Γ", "program": "dft", "known_error": "In our tests on six simple semiconductors and halides, the electrons' coupling lay within 20% of the value that follows from measurements in five (listed by Devreese, arXiv:cond-mat/0004497) and was half of it in CuCl (whose measured phonon we took from memory), and holes, edges of d or f bands and compounds of Pb, Bi or Po weren't tested."}, "notes": ["Spin–orbit coupling is left out. Where an edge is made of the levels of Pb or Se, other than s levels, it can change that carrier's mass severalfold, and the other values change with the mass.", "Masses are in electron masses, at the polar phonons' energy from each band edge, and α is the Fröhlich coupling. The model leaves out short-range forces, which can trap a carrier whatever its α.", "Here k is in the reciprocal vectors of the cell that is given.", "The remaining notes are on the crystal's structure and ground state.", "The gap in r²SCAN is typically 20 to 30% too narrow, by our tests."], "caution": "Some of these results are doubtful; see the notes after them.", "structure": {"cell": {"a": 8.656, "b": 5.429, "c": 10.803, "beta": 112.31}, "sites": [["Pb", "2a", 0.1837, 0, 0.202], ["Pb", "2a", 0.3122, 0.4523, 0.5213], ["Nb", "2a", 0.342, 0.4465, 0.9302], ["Se", "2a", 0.1142, 0.9479, 0.7932], ["Se", "2a", 0.483, 0.4443, 0.2715], ["Cl", "2a", 0.1421, 0.9306, 0.4523], ["O", "2a", 0.0918, 0.3998, 0.2654], ["O", "2a", 0.1262, 0.2184, 0.8807], ["O", "2a", 0.1759, 0.7344, 0.923], ["O", "2a", 0.3185, 0.3815, 0.1267], ["O", "2a", 0.3289, 0.505, 0.7648], ["O", "2a", 0.421, 0.6967, 0.3339], ["O", "2a", 0.4383, 0.2198, 0.3672], ["O", "2a", 0.4695, 0.1415, 0.9637]], "relaxed_in": "r²SCAN", "starting_structure": "a measured one from the Crystallography Open Database"}, "values": {"electron_frohlich_coupling": 6.83, "electron_polaron_binding_meV": null, "electron_polaron_mass_m_e": null, "hole_frohlich_coupling": 8.25, "hole_polaron_binding_meV": null, "hole_polaron_mass_m_e": null, "mean_longitudinal_polar_phonon_meV": 43}, "ground_state": {"method": "r²SCAN", "program": "dft", "energy_above_hull_meV_per_atom": 0, "magnetic_order": "none"}, "notes_on_the_results": {"notes": ["ε∞ is 4.23 and ε₀ is 23.1, and 1/ε∞ − 1/ε₀, as a mean over directions, is 0.191. The longitudinal polar modes that screen most lie between 15 and 101 meV. One mean stands for them only roughly.", "Electrons, at Γ: the conductivity mass is 1.6, and α uses ⟨√m⟩² = 3.2. Summed over the polar modes, α is 6.83, and with a mean phonon of 40 meV the length √(ħ/2mω) is 5.4 Å. The polaron is bound by 319 meV, and its mass is 73. With the band's anisotropy, the coupling adds to the polaron's mass, to first order, as α = 11.85 would in a round band. By direction and band, the masses run from about 0.55 to 25 or more, so one mass stands for them only roughly. The polaron's binding and mass count as no value, since so strongly coupled a carrier may well trap itself and hop, which a large polaron's model doesn't describe.", "Holes, at a point near k = (0, 0.38, 0.5): the conductivity mass is 5.4, and α uses ⟨√m⟩² = 5.1. Summed over the polar modes, α is 8.25, and with a mean phonon of 43 meV the length √(ħ/2mω) is 4.2 Å. The polaron is bound by 433 meV, and its mass is 230. By direction and band, the masses run from about 2.7 to 12 or more, so one mass stands for them only roughly. The polaron's binding and mass count as no value, since so strongly coupled a carrier may well trap itself and hop, which a large polaron's model doesn't describe.", "Each band within 0.12 eV of an edge is calculated out to 0.4 Å⁻¹ from it, and interpolated smoothly between the calculated directions. The conductivity mass is from the carriers' mean squared speed in those bands, by Boltzmann's weights. Their kT is set to two fifths of the phonons' energy, so that a parabolic band's current would be carried at that energy.", "For the coupling and the range of masses, a band is taken as a parabola in each direction, which understates α and the polaron's mass where it flattens further out. Where it doesn't reach the phonons' energy, the parabola is fitted where it comes nearest to that, and is rough. In the coupling, a split-off band counts by its Boltzmann factor at 300 K, or is left out if it's over 0.04 eV away and flat in some direction. A polaron's mass is the conductivity mass times the factor that Feynman's whole solution gives for the ellipsoid that best fits its band."]}, "run_times": {"this_property": ["r²SCAN DFPT Γ-point phonons, permittivity and Born charges with their ground state (28 atoms, 36 k-points, further k-points of its own for the field's response): 2.9 min on 16 vCPUs (AMD EPYC).", "r²SCAN single point with band energies, 2 runs (28 atoms, 24 k-points): 70 s (bands at 105 k-points) and 3.3 min (bands at 197 k-points) on 16 vCPUs (Intel Xeon).", "r²SCAN single point with band energies (28 atoms, 24 k-points, bands at 1 k-point): 16 s on 4 vCPUs (AMD EPYC).", "Together these used 2.0 vCPU-hours."]}}